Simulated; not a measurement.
{"material": "amorphous Nb₅₃Ta₃₉Ge₈ oxide", "family": "optical oxide films and glasses", "design": {"base": "Nb", "second": "Ta", "second_percent": 39, "third": "Ge", "third_percent": 8, "fourth": null, "fourth_percent": 0}, "nominal_atomic_percent": {"Ge": 2.31, "Nb": 15.32, "O": 71.1, "Ta": 11.27}, "method": "One cell of this glass, which learned potentials quenched from the melt and DFT then relaxed. One cell's values scatter about the glass's. Springs kept the hot anions from pairing. So fast a quench leaves more disorder than a real glass has, and the composition may really crystallise or unmix. VASP then calculated the cells in r²SCAN+rVV10 at one k-point, without spin. A cell counts as relaxed if no force is over 0.15 eV/Å. A learned potential proposes how the ions follow a strain or a field, and directions in which it slides are pinned. That can leave one cell's modulus a fifth too high. The moduli are Voigt's averages, an upper bound. Neighbours are counted within 1.32 times the cation's usual distance to its three nearest anions, and their means are over the cations. The mean bond length averages each kind of bond's median. The formation energy is from the elements' crystals and molecules, whose runs had their own cutoff and k-meshes, with no correction. The electrons' responses are plain r²SCAN's. The spectrum is of independent electrons on a finer mesh, with the empty bands raised by HSE06's shift. Tauc's line is fitted where α is 30,000 to 200,000 per cm, and no gap is given where it ends well below the cells' lowest transitions. The index is at 633 nm, from ε∞ in a finite field, with that spectrum's dispersion.", "check_against_measurements": {"summary": "Against measurements on dense films and bulk glasses of oxides and oxynitrides, this method's mean error, and its root-mean-square error in a change, were: density 1% low and 5% (45 cases); Young's modulus 18% low and 21% (29 cases); index 1% high and 3% (34 cases); dielectric constant κ 3% low and 37% (76 cases); Tauc gap 13% low and 23% (31 cases, and 1 with no value). Over amorphous materials of all sorts, they were 1% high and 2% for 50 bond lengths, and 1% high and 13% for 53 coordination numbers. No formation energy or thermal conductivity was compared.", "properties": {"density": {"bar": "met", "least_change_taken_as_resolved": "12%"}, "Young's modulus": {"bar": "missed, with an error in a change of 21% (23% among films), against a bar of 11% and 64% for predicting no change", "least_change_taken_as_resolved": "26%"}, "refractive index": {"bar": "missed, with an error in a change of 4.1% among films, against a bar of 3.5% and 19% for predicting no change", "least_change_taken_as_resolved": "7%"}, "dielectric constant κ": {"bar": "missed, with an error in a change of 37% (45% among films), against a bar of 15% and 90% for predicting no change", "least_change_taken_as_resolved": "57%"}, "Tauc gap": {"bar": "missed, with an error in a change of 23%, against a bar of 9% and 39% for predicting no change", "least_change_taken_as_resolved": "26%"}, "mean bond length": {"bar": "missed, with an error in a change of 2.7% among films, against a bar of 2% and 22% for predicting no change", "least_change_taken_as_resolved": "4%"}, "mean coordination number": {"bar": "missed, with an error in a change of 13% (15% among films), against a bar of 10% and 69% for predicting no change", "least_change_taken_as_resolved": "17%"}}}, "atoms_in_the_cell": {"Ge": 2, "Nb": 15, "O": 69, "Ta": 11}, "density_g_per_cm3": 5.141, "youngs_modulus_gpa": 48.44, "mean_coordination": 5.25, "mean_bond_length_angstrom": 1.923, "formation_energy_ev_per_atom": -2.819, "static_dielectric_constant": 16.829, "refractive_index": 2.031, "tauc_gap_ev": 4.514, "bulk_modulus_gpa": 29.872, "shear_modulus_gpa": 19.695, "electronic_dielectric_constant": 3.941, "hse06_gap_between_levels_at_gamma_ev": 4.517, "failures": [], "structure_from_the_learned_potential": {"cubic_cell_side_angstrom": 11.532, "positions_angstrom": {"Ge": [[4.483, 2.524, 3.3], [8.903, 11.283, 1.98]], "Nb": [[7.353, 4.644, 2.835], [4.276, 10.292, 0.477], [0.695, 9.784, 0.29], [5.914, 7.922, 3.739], [8.047, 3.672, 0.099], [2.638, 9.445, 8.712], [10.285, 5.389, 10.057], [9.409, 8.492, 11.468], [2.691, 4.137, 5.894], [10.759, 3.385, 6.821], [11.315, 9.544, 3.402], [10.531, 6.005, 4.136], [3.038, 2.236, 0.022], [0.202, 10.814, 6.88], [6.993, 9.479, 6.258]], "O": [[1.392, 8.345, 3.905], [9.737, 6.579, 11.483], [3.038, 6.705, 10.069], [1.484, 9.089, 10.055], [7.898, 8.474, 10.225], [6.716, 2.488, 10.982], [0.609, 5.692, 3.348], [1.088, 3.333, 6.116], [7.35, 11.046, 5.281], [0.172, 10.52, 5.039], [1.947, 10.873, 7.616], [2.219, 6.681, 1.485], [5.522, 7.361, 9.125], [3.971, 2.993, 6.857], [5.119, 1.104, 4.11], [9.701, 10.512, 3.313], [10.175, 4.26, 5.349], [10.31, 7.832, 3.771], [10.369, 6.964, 8.98], [3.242, 4.246, 0.266], [0.588, 5.239, 10.8], [5.168, 6.056, 6.78], [9.169, 2.535, 7.475], [4.157, 9.876, 9.652], [1.186, 2.296, 0.305], [5.332, 8.731, 0.069], [4.793, 10.751, 2.173], [2.7, 5.799, 4.917], [11.193, 1.797, 9.52], [10.933, 4.47, 8.294], [0.797, 10.501, 2.204], [3.598, 0.429, 11.319], [9.955, 0.994, 1.341], [8.432, 6.317, 7.218], [11.173, 1.199, 6.906], [8.593, 4.628, 9.947], [6.804, 7.637, 5.441], [9.172, 5.354, 3.062], [6.613, 6.46, 2.873], [6.791, 9.279, 2.895], [8.974, 1.278, 10.4], [4.779, 4.814, 9.251], [10.358, 10.789, 8.217], [6.561, 3.875, 7.588], [8.21, 3.153, 1.927], [2.629, 9.524, 0.719], [10.896, 6.571, 6.002], [2.683, 5.212, 7.518], [5.737, 3.68, 3.005], [4.076, 7.614, 3.335], [6.295, 10.911, 10.745], [3.807, 2.124, 1.756], [7.398, 0.376, 2.583], [10.982, 8.69, 1.34], [7.28, 4.757, 4.877], [7.173, 5.091, 0.82], [7.955, 0.249, 8.409], [5.36, 9.641, 4.952], [8.615, 9.991, 0.838], [6.284, 9.653, 7.945], [3.272, 3.247, 4.3], [3.507, 2.601, 9.76], [11.518, 8.886, 7.2], [10.64, 9.276, 10.482], [3.134, 8.003, 7.691], [0.289, 11.448, 11.296], [10.135, 3.532, 0.004], [5.677, 1.424, 8.764], [8.782, 8.948, 6.659]], "Ta": [[10.903, 1.77, 11.399], [6.114, 8.92, 9.849], [4.896, 3.112, 8.439], [4.011, 6.312, 8.331], [2.313, 6.88, 3.419], [9.741, 1.014, 8.487], [2.26, 5.728, 11.414], [7.029, 0.852, 9.929], [10.056, 7.622, 7.24], [6.946, 5.404, 6.566], [6.102, 11.07, 3.715]]}}, "structure_relaxed_by_dft": {"cubic_cell_side_angstrom": 11.438, "positions_angstrom": {"Ge": [[4.453, 2.511, 3.299], [8.8, 11.268, 2.01]], "Nb": [[7.319, 4.585, 2.676], [4.193, 10.155, 0.538], [0.646, 9.724, 0.308], [5.925, 7.84, 3.703], [7.861, 3.655, 11.282], [2.55, 9.31, 8.636], [10.242, 5.362, 10.008], [9.268, 8.466, 11.419], [2.673, 4.103, 5.898], [10.641, 3.341, 6.766], [11.188, 9.454, 3.39], [10.446, 5.89, 4.095], [3.037, 2.198, 0.032], [0.264, 10.752, 6.848], [7.014, 9.389, 6.259]], "O": [[1.374, 8.291, 3.887], [9.655, 6.548, 11.385], [3.035, 6.731, 9.957], [1.405, 8.992, 10.013], [7.801, 8.414, 10.164], [6.434, 2.661, 10.383], [0.628, 5.619, 3.33], [1.056, 3.3, 6.084], [7.294, 10.985, 5.315], [0.137, 10.439, 5.023], [2.004, 10.834, 7.592], [2.222, 6.635, 1.483], [5.518, 7.236, 9.021], [3.979, 3.051, 6.9], [5.06, 1.114, 4.165], [9.566, 10.423, 3.322], [10.025, 4.213, 5.294], [10.17, 7.72, 3.8], [10.421, 6.925, 8.912], [3.274, 4.205, 0.264], [0.635, 5.191, 10.729], [5.097, 5.96, 6.668], [9.04, 2.458, 7.422], [4.064, 9.707, 9.597], [1.164, 2.36, 0.377], [5.271, 8.597, 0.128], [4.724, 10.638, 2.232], [2.743, 5.753, 4.896], [11.077, 1.788, 9.512], [10.819, 4.405, 8.247], [0.759, 10.451, 2.217], [3.391, 0.333, 11.297], [9.878, 1.086, 1.432], [8.482, 6.276, 7.105], [11.081, 1.211, 6.887], [8.498, 4.681, 9.749], [6.799, 7.512, 5.437], [9.148, 5.166, 2.933], [6.643, 6.426, 2.772], [6.805, 9.227, 2.908], [8.737, 1.435, 10.347], [4.659, 4.753, 9.186], [10.374, 10.696, 8.21], [6.588, 3.907, 7.522], [7.983, 3.051, 1.662], [2.559, 9.359, 0.78], [10.965, 6.458, 5.958], [2.534, 5.2, 7.488], [5.681, 3.698, 3.003], [4.093, 7.557, 3.299], [6.096, 10.852, 10.701], [3.916, 2.059, 1.713], [7.293, 0.44, 2.619], [10.839, 8.625, 1.381], [7.266, 4.756, 4.771], [7.074, 5.083, 0.665], [7.961, 0.046, 8.426], [5.355, 9.515, 4.945], [8.526, 10.047, 0.794], [6.23, 9.557, 7.904], [3.207, 3.195, 4.275], [3.618, 2.462, 9.731], [0.162, 8.816, 7.188], [10.488, 9.227, 10.411], [3.119, 7.94, 7.55], [0.224, 11.396, 11.241], [9.994, 3.6, 11.381], [5.639, 1.214, 8.414], [8.812, 8.882, 6.62]], "Ta": [[10.82, 1.847, 11.394], [5.999, 8.805, 9.794], [5.045, 3.059, 8.417], [3.957, 6.244, 8.209], [2.319, 6.83, 3.411], [9.664, 0.997, 8.471], [2.314, 5.704, 11.309], [6.878, 0.799, 9.755], [10.118, 7.542, 7.169], [6.948, 5.437, 6.438], [6.03, 10.984, 3.754]]}}, "run_times": ["melt and quench on the learned potential PET-MAD-S 1.6 (with VASP's single points, to correct its pressure), 6 runs (97 to 100 atoms): 6,326 to 11,762 s each on 4 vCPUs (AMD EPYC).", "r²SCAN+rVV10 relaxation in VASP, 6 runs (97 to 100 atoms): 692 to 2,084 s each on 16 vCPUs (AMD EPYC, Intel Xeon).", "r²SCAN response to a field in VASP, 4 runs (97 to 100 atoms): 1,432 to 4,584 s each on 16 vCPUs (AMD EPYC, Intel Xeon).", "r²SCAN+rVV10 force constants in VASP, 4 runs (97 to 100 atoms): 933 to 1,556 s each on 16 vCPUs (AMD EPYC, Intel Xeon).", "r²SCAN+rVV10 elastic constants in VASP, 6 runs (97 to 100 atoms): 1,737 to 3,164 s each on 16 vCPUs (AMD EPYC, Intel Xeon).", "HSE06 levels in VASP, 4 runs (97 to 100 atoms): 285 to 383 s each on 16 vCPUs (AMD EPYC, Intel Xeon).", "r²SCAN optical spectrum in VASP, 4 runs (97 to 100 atoms): 678 to 1,338 s each on 16 vCPUs (AMD EPYC).", "r²SCAN response to a field in VASP (again, by damped steps, as the Born charges had missed their sum rule) (100 atoms): 8,829 s on 16 vCPUs (Intel Xeon)."]}